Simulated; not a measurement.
{"formula": "Ga4TiO8", "space_group": "C2/m", "property": "electronic permittivity and Born charges", "method": {"name": "HSE06 perturbation theory, with the ions held, on the structure from r²SCAN", "program": "dft", "known_error": "In our tests of HSE06 on 19 crystals without moments, the electronic permittivity was typically 2% from the measured one, and at worst 35% too low."}, "notes": ["The indices and the reflectance, at normal incidence, hold well below the gap and above the vibrations, and the polarisability is by Clausius and Mossotti's relation. A single permittivity is a mean over directions, and the single index and the reflectance follow from the mean electronic permittivity. The principal indices are listed lowest first, and the birefringence is their spread.", "Tensors have x along a and y in the plane of a and b, and a Born tensor is that of the atom at its site's listed position, with a row for each direction of the field. An element's sites are numbered in the structure's order.", "The structure's stability wasn't tested in HSE06.", "The remaining notes are on the crystal's structure and ground state.", "The gap in r²SCAN is typically 20 to 30% too narrow, by our tests."], "caution": "Some of these results are doubtful; see the notes after them.", "values": {"electronic_permittivity": 3.83, "refractive_index": 1.96, "principal_refractive_indices": [1.869, 1.999, 2.003], "birefringence": 0.133, "reflectance_below_the_gap": 0.105, "electronic_polarisability_Å3_per_formula_unit": 16.8, "electronic_permittivity_tensor": [[3.5, 0, 0.05], [0, 4.01, 0], [0.05, 0, 3.99]], "born_charges_e": [{"site": "Ga1", "mean": 3.51, "tensor": [[3.44, 0, 0.09], [0, 3.44, 0], [0.04, 0, 3.64]]}, {"site": "Ga2", "mean": 2.96, "tensor": [[3.04, 0, -0.41], [0, 2.88, 0], [-0.1, 0, 2.96]]}, {"site": "Ti", "mean": 5.26, "tensor": [[3.37, 0, 0.94], [0, 6.54, 0], [0.39, 0, 5.87]]}, {"site": "O1", "mean": -2.05, "tensor": [[-2.6, 0, 0.35], [0, -2.25, 0], [0.11, 0, -1.3]]}, {"site": "O2", "mean": -2.42, "tensor": [[-1.63, 0, -0.98], [0, -2.11, 0], [-1.01, 0, -3.51]]}, {"site": "O3", "mean": -2.23, "tensor": [[-2.09, 0, -0.24], [0, -2.0, 0], [-0.2, 0, -2.61]]}, {"site": "O4", "mean": -2.39, "tensor": [[-1.84, 0, 0.73], [0, -3.23, 0], [0.96, 0, -2.11]]}]}, "structure": {"cell": {"a": 12.234, "b": 3.023, "c": 9.494, "beta": 124.29}, "sites": [["Ga", "4i", 0.2402, 0, 0.6362], ["Ga", "4i", 0.4643, 0, 0.2877], ["Ti", "2a", 0, 0, 0], ["O", "4i", 0.1075, 0, 0.689], ["O", "4i", 0.1657, 0, 0.2201], ["O", "4i", 0.3546, 0, 0.5406], ["O", "4i", 0.4428, 0, 0.0794]], "relaxed_in": "r²SCAN", "starting_structure": "a calculated one from the Materials Project"}, "ground_state": {"method": "r²SCAN", "program": "dft", "energy_above_hull_meV_per_atom": 5, "magnetic_order": "none"}, "notes_on_the_results": {"notes": ["The field's k-mesh was a little too coarse. So HSE06's response is corrected by two thirds of the change that r²SCAN shows from that mesh to a converged one, since HSE06's electronic permittivity changed by about that share in our tests. Uncorrected, the mean electronic permittivity is 3.80."]}, "run_times": {"this_property": ["HSE06 single point (13 atoms, 20 k-points): 25 s on 16 vCPUs (AMD EPYC).", "HSE06 DFPT permittivity and Born charges with their ground state (13 atoms, 20 k-points): 4.3 min on 16 vCPUs (AMD EPYC).", "r²SCAN DFPT permittivity and Born charges with their ground state (13 atoms, 20 k-points): 43 s on 4 vCPUs (AMD EPYC).", "r²SCAN DFPT permittivity and Born charges with their ground state (13 atoms, 81 k-points, 160-point k-mesh for the field's response in a reduced basis): 1.9 min on 16 vCPUs (AMD EPYC).", "Together these used 1.8 vCPU-hours."]}}